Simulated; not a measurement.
{"film": "amorphous Ga–Zn oxide (Ga:Zn = 2:1)", "defect": "one added H", "method": "Plane-wave PAW DFT in VASP 6.6.1, with the potentials In_d, Ga_d_GW, Zn, O and H, at 450 eV, in a periodic amorphous cell of about 72 metal atoms, made self-consistent at the one k-point (¼, ¼, ¼). Each run begins with a rough one in PBEsol, which in a charged cell gives a BRMIX warning, as it starts from neutral atoms. Every run is a single point at a structure that r²SCAN relaxed in our DFT code, in a cell that a learned potential had quenched. A defect's structure is a minimum from a search about one site. It needn't be the lowest there, nor its charge the stable one. The cell has one defect for about 100 O, and a uniform background cancels any charge. Its O are matched to the perfect film's by the least movement, which also names any vacant site, and a distance from the defect is from the nearest of that site and its H. r²SCAN and LAK are meta-GGAs, and HSE06 is a screened hybrid. A shift is a core electron's binding energy, as XPS sees it, less its element's mean in the perfect cell. An initial-state shift has no hole, and is that of the depth of r²SCAN's 1s level, for the metals too. A shift with the hole comes from the cost in total energy of taking an electron from one atom's O 1s, In 3d, Ga 2p or Zn 2p shell and out of the cell, while the valence electrons relax, without spin, and the atoms and the other core electrons are held. That cost less the 1s level's depth is set against its mean over eight O, or two atoms of that metal, drawn at random from the perfect cell, and the difference is added to the initial-state shift. A defect's cell is aligned with the perfect one on the levels of the half of the atoms that lie furthest from the defect. The atoms described are any hydroxyl's O, the nearest metal to any H on metal and, where electrons are trapped, the nearby metal or pair of metals whose spheres gain most s electrons in r²SCAN. Beside an H, those must also match the metals that hold the electrons in our DFT code. If that leaves no O or no metal, the most changed one is added, which is that within 4 Å whose 1s level the defect moves most, up or down. In, Ga and Zn count as bonded to O within 2.65, 2.35 and 2.5 Å, and to H within 2.45, 2.2 and 2.25, and H to O within 1.3.", "film's_making": "The film is modelled by 8 cubic, periodic and stoichiometric cells of 168 atoms, with no surface and no hydrogen of their own. A learned potential cooled each from a melt, at 10 K/ps from 1,900 to 700 K, at no pressure. r²SCAN relaxed the cells to zero pressure, though a cube keeps a shear stress of about 1 GPa, and aged them: it put a vacancy (neutral, and +2) or a proton at each O, or a hydride beside each metal atom, relaxed, undid that and relaxed again, and kept any form that was over 0.04 eV lower with no O–O or metal–metal bond. A wider search can still find lower ones. A sputtered or ALD film isn't made so, and its structure may differ.", "known_errors": "An initial-state shift can have the wrong sign beside a defect: in our first 450 or so defects, r²SCAN's hole added 0.4 to 1.0 eV at a hydroxyl, and took 0.3 to 1.0 eV from a metal with trapped electrons, 0.2 ± 0.1 from a hydride's metal and 0.1 ± 0.2 from an O beside a vacancy. Beside a charged defect that was alone, with no free carriers, the shifts would be roughly 0.2 eV higher for each positive charge and lower for each negative one, which can be 100% of them, and that isn't added. The few drawn atoms leave the zero of the shifts with a hole unsure by about 0.04 eV, or 8% of a shift of 0.5 eV. In five defects' cells, a cutoff of 600 eV or four k-points moved r²SCAN's shifts by at most 0.01 eV, or 2% of their mean size. Between gases, such shifts were within about 5% of those of PySCF with all electrons, though each metal had only two or three gases. No larger cell was tried, and no second code has repeated a film.", "lab_check": "Against hydroxyls' measured O 1s shifts in eight crystalline hydroxides and oxyhydroxides, r²SCAN's were 14% (0.16 eV) off on average, mostly too small, which passes our bar of 25%. LAK's and HSE06's were 12% off. In amorphous InGaZnO₄, ZnGa₂O₄ and ZnAl₂O₄, seven separations of O 1s from a metal's line, less the same in that metal's own oxide, were 92% (0.23 eV) off in r²SCAN, which misses that bar, though the sources themselves scatter by 0.1 to 0.3 eV. The shifts of metal–metal bonds in GaSe and InSe had the right sign and were 33% too small, but are too few for a test. No shift at a vacancy or a hydride was checked.", "series": "XPS shifts: added H atoms in amorphous Ga–Zn oxide (Ga:Zn = 2:1)", "cell": {"name": "cell 8, site 138", "atoms_with_no_defect": "Ga48 Zn24 O96", "side_Å": 12.94, "film's_density_g/cm³": 5.08}, "charge": "+1", "hydrogen_is": "a hydroxyl", "atoms_within_4_Å_of_the_defect_or_described_below,_by_their_numbers_in_this_cell,_xyz_in_Å": "H 168: 0.00 0.00 0.00; O 149: -0.32 -0.89 -0.25; O 73: 0.19 1.90 0.25; Zn 56: -1.78 -0.41 -1.43; Ga 2: 1.01 -2.18 0.20; O 138: 1.10 -1.52 2.03; O 128: -2.09 1.44 -1.11; Ga 10: -0.57 2.51 -1.33; O 85: 2.38 -1.45 -0.95; Zn 48: -0.20 -0.38 2.99; Ga 39: 2.00 2.27 0.60; Ga 9: -1.16 2.49 1.50; O 122: -1.32 1.11 2.70; O 144: 2.21 1.49 2.27; O 76: 0.37 2.08 -2.80; O 110: 3.06 1.57 -0.80; Zn 68: 2.70 -0.41 2.26; O 155: -1.44 -0.34 -3.37; O 161: 0.03 -3.74 -0.29; Ga 30: 3.67 -0.11 -1.30; O 132: -3.34 -1.53 -1.51", "about_this_form": ["The perfect film here is a lower form of the cell, to which the search for this defect led, though the drawn atoms are the first form's.", "The film doesn't go back once this defect is undone, so its changes include a lasting rearrangement."], "atoms": [{"line": "O 1s of atom 149", "is": "a hydroxyl's O", "neighbours_(and_how_many_O_each_metal_has)": "Ga at 1.91 Å (5 O), Zn at 1.94 Å (4 O); H at 0.975 Å", "from_the_defect_Å": 0.97, "in_the_perfect_film": "Ga at 1.83 Å (5 O), Zn at 1.84 Å (4 O), Zn at 1.97 Å (4 O)", "moved_from_there_Å": 0.8, "initial-state_shift_in_r²SCAN_eV": 0.54, "of_which_the_change_from_the_perfect_film_eV": 1.24, "shift_with_the_hole_eV": {"r²SCAN": 1.2, "LAK": 1.32, "HSE06": 1.22}}, {"line": "Ga 2p of atom 2", "is": "the most changed metal within 4 Å", "neighbours": "O at 1.90, 1.91, 1.94, 1.94 and 1.94 Å; nearest metal Ga at 2.88 Å", "from_the_defect_Å": 2.41, "in_the_perfect_film": "O at 1.83, 1.94, 1.94, 1.96 and 2.00 Å; nearest metal Ga at 2.89 Å", "moved_from_there_Å": 0.13, "initial-state_shift_in_r²SCAN_eV": 0.09, "of_which_the_change_from_the_perfect_film_eV": 0.28, "shift_with_the_hole_eV": {"r²SCAN": 0.09, "LAK": 0.12, "HSE06": 0.11}}], "other_atoms_within_4_Å": {"columns": "the atom (and its neighbours), its distance from the defect in Å, its initial-state shift in r²SCAN, and the change in that from the perfect film, in eV", "rows": ["O 73 (Ga3) 1.93 0.90 0.23", "Zn 56 (4 O) 2.32 -0.10 -0.14", "O 138 (Ga2Zn2) 2.77 0.43 -0.01", "O 128 (Ga2Zn) 2.77 -0.10 -0.14", "Ga 10 (4 O) 2.90 0.22 0.03", "O 85 (Ga3) 2.95 0.30 0.14", "Zn 48 (4 O) 3.03 0.54 -0.04", "Ga 39 (4 O) 3.09 0.54 0.05", "Ga 9 (4 O) 3.13 0.37 0.04", "O 122 (Ga2Zn) 3.20 0.45 -0.04", "O 144 (Ga2Zn) 3.50 0.85 0.05", "O 76 (Ga2Zn) 3.51 0.11 -0.06", "O 110 (Ga3) 3.53 0.90 -0.03", "Zn 68 (4 O) 3.54 0.86 0.02", "O 155 (GaZn2, was Ga2Zn2) 3.68 -0.12 -0.03", "O 161 (Ga3) 3.75 -0.05 0.34", "Ga 30 (4 O) 3.90 0.69 0.07", "O 132 (Ga2Zn) 3.97 0.33 0.38"]}, "initial-state_shifts_in_r²SCAN_of_the_cell's_95_O_other_than_a_hydroxyl's": {"mean_change_from_the_perfect_film_of_the_11_within_4_Å_eV": 0.07, "greatest_eV": {"here": 0.9, "at_the_same_sites_in_the_perfect_film": 0.93}, "number_over_+0.8_eV": {"here": 5, "at_the_same_sites_in_the_perfect_film": 2}}, "rough_addition_to_the_shifts_beside_the_defect_if_it_were_alone,_with_no_background_or_free_carriers,_as_a_point_charge_in_the_film's_calculated_static_permittivity_eV": 0.25, "mean_seconds_for_one_hole_on_16_vCPUs,_with_the_last_two_starting_from_r²SCAN's_orbitals": {"the start in PBEsol": 304, "r²SCAN": 346, "LAK": 332, "HSE06": 2840}, "run_times": ["r²SCAN ground state, with core levels and field gradients, in VASP, 2 runs (168 to 169 atoms): 415 to 615 s each on 16 vCPUs (AMD EPYC, Intel Xeon).", "single points with a core hole in r²SCAN, then LAK, then HSE06, in VASP, 2 runs (169 atoms): 3,341 to 4,306 s each on 16 vCPUs (AMD EPYC, Intel Xeon).", "LAK ground state, with core levels and field gradients, in VASP (169 atoms): 605 s on 16 vCPUs (Intel Xeon).", "HSE06 ground state, with core levels and field gradients, in VASP (169 atoms): 3,232 s on 16 vCPUs (AMD EPYC)."]}